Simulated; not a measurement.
{"material": "amorphous Ge₀.₇Sm₀.₃O₁.₈₅ on GaN", "family": "amorphous insulators on GaN and silicon carbide", "design": {"channel": "GaN", "host": "Ge", "guest": "Sm", "share": 0.3, "nitrogen": 0}, "what": "one cell of amorphous Ge₀.₇Sm₀.₃O₁.₈₅", "formula": "Sm12Ge28O74", "method": "Quenched from the melt with the learned potential PET-MAD, which also gave the vibrations, and relaxed with its cell in r²SCAN (our DFT code). The gap with vibrations is from one snapshot, so its difference from the gap at rest is noisy. A gap is at Γ. It passes over one filled level for every 20 anions, and up to as many empty ones that are spread over fewer than ten atoms. The optical permittivity is from r²SCAN in VASP.", "check_against_measurements": {"summary": "Barriers for holes were compared with 18 photoemission values from three groups, mostly of simple oxides on GaN. A change of insulator within one group's values was 0.63 eV off, against 1.03 eV for predicting no change, but among the metal oxides alone it was hardly better than predicting no change. Barriers for electrons failed the same check (1.6 eV off, no better than no change), and oxynitrides, the interface's own dipole and the other properties are unchecked.", "properties": {"barrier for holes": {"bar": "missed, with an error in a change of 0.63 eV, where 0.5 was allowed and predicting no change gives 1.03", "least_change_taken_as_resolved": "0.65 eV"}}, "failed": {"barrier for electrons": "an error in a change of 1.63 eV, against a bar of 0.50 and 1.60 for predicting no change"}}, "known_limit": "Against 12 measured cases on GaN and SiC, ten of this method's conduction edges were within about 0.8 eV, as often high as low. MgO's was about 3 eV too low, and that of an oxide of Al and Ti 1.5 eV too high. So a change in the barrier for electrons between insulators was no better than predicting none. Where our DFT code holds a lanthanide's 4f shell in the core, it uses pslibrary's PAW files with an added f projector. That projector was set by agreement with VASP, so a repeat in VASP isn't wholly independent.", "caveats": ["The learned potential treated Sm as Y. DFT has Sm with its 4f shell in the core, so the edges leave out any 4f levels.", "By our own rule, a cell is partly crystallised if its cations' strongest Bragg peak is over half a perfect crystal's. Glassy ones have 0.15 to 0.4 of it, and some lie between.", "The hybrid's gaps of these glasses can miss those of real films by about 2 eV either way. Silica's is 9.9 eV against a measured 8.9 (Afanas'ev and Stesmans, 2000), and MgO's barriers on GaN are 2.3 eV for holes and 0.1 for electrons, against a measured 1.2 and 2.8 (Supardan and colleagues, 2019)."], "quench_ps": 14.7, "partly_crystallised": false, "density_g_cm3": 4.64, "optical_permittivity_zz": 2.95, "gap_ev": {"r2scan": 3.791, "hse06": 4.92, "dielectric_dependent_pbe0": 6.573, "dielectric_dependent_pbe0_with_vibrations": 6.263}, "cations": {"Ge": {"anions_around": 4.25, "median_bond_angstrom": 1.771}, "Sm": {"anions_around": 7.083, "median_bond_angstrom": 2.42}}, "largest_force_left_ev_angstrom": 0.047, "structure_from_learned_potential": {"lattice_angstrom": [[12.023, 0.0, 0.0], [0.0, 12.023, 0.0], [0.0, 0.0, 12.023]], "sites_fractional": [["O", 0.753, 0.5967, 0.124], ["O", 0.804, 0.9047, 0.4335], ["O", 0.0337, 0.9617, 0.0936], ["Ge", 0.7148, 0.7843, 0.4458], ["Ge", 0.3866, 0.2345, 0.6612], ["O", 0.8536, 0.9844, 0.9591], ["O", 0.303, 0.0274, 0.9363], ["Ge", 0.8477, 0.8701, 0.296], ["Ge", 0.9548, 0.8831, 0.9931], ["O", 0.0832, 0.9904, 0.5326], ["Ge", 0.2011, 0.6773, 0.4913], ["O", 0.0445, 0.8514, 0.8856], ["O", 0.2805, 0.5521, 0.5265], ["Ge", 0.3396, 0.6087, 0.8628], ["Ge", 0.6609, 0.0218, 0.1774], ["Ge", 0.3151, 0.0236, 0.7934], ["Sm", 0.4743, 0.8793, 0.5868], ["O", 0.0129, 0.5284, 0.209], ["Ge", 0.6114, 0.0829, 0.7072], ["O", 0.4695, 0.6783, 0.8458], ["O", 0.3999, 0.7584, 0.2755], ["O", 0.4726, 0.6686, 0.6153], ["Sm", 0.2127, 0.8737, 0.9584], ["Ge", 0.3612, 0.4034, 0.2129], ["O", 0.186, 0.8926, 0.3386], ["O", 0.1344, 0.4016, 0.6408], ["O", 0.0993, 0.2186, 0.1665], ["Ge", 0.49, 0.4856, 0.0152], ["O", 0.5984, 0.4478, 0.4813], ["Sm", 0.461, 0.6309, 0.4413], ["O", 0.8016, 0.9682, 0.1953], ["O", 0.7424, 0.2186, 0.4057], ["O", 0.6635, 0.7714, 0.0076], ["O", 0.251, 0.4991, 0.1829], ["O", 0.3213, 0.765, 0.4724], ["Sm", 0.9385, 0.1406, 0.1401], ["Ge", 0.6644, 0.2281, 0.2752], ["O", 0.5833, 0.8888, 0.2132], ["O", 0.3648, 0.3789, 0.6777], ["O", 0.1428, 0.3825, 0.3528], ["O", 0.4118, 0.8385, 0.041], ["O", 0.9846, 0.1682, 0.9529], ["O", 0.8014, 0.3902, 0.8311], ["Ge", 0.7171, 0.5053, 0.8544], ["O", 0.4573, 0.3756, 0.1077], ["O", 0.3796, 0.4807, 0.9207], ["O", 0.1782, 0.8126, 0.1343], ["O", 0.881, 0.3425, 0.0509], ["O", 0.4734, 0.6034, 0.0983], ["O", 0.4258, 0.4688, 0.3252], ["Sm", 0.6048, 0.2641, 0.5335], ["Ge", 0.9072, 0.0783, 0.8581], ["O", 0.9558, 0.0189, 0.7419], ["O", 0.7284, 0.1609, 0.1564], ["Sm", 0.8539, 0.4495, 0.1923], ["O", 0.6086, 0.8092, 0.7313], ["O", 0.4433, 0.9626, 0.7578], ["O", 0.1949, 0.1482, 0.3817], ["O", 0.9266, 0.5212, 0.6658], ["Ge", 0.003, 0.4081, 0.7045], ["Ge", 0.1679, 0.2548, 0.2826], ["O", 0.7615, 0.6886, 0.5378], ["Ge", 0.0888, 0.8944, 0.2253], ["O", 0.3146, 0.2701, 0.2496], ["O", 0.024, 0.3787, 0.8486], ["O", 0.57, 0.7917, 0.4511], ["O", 0.8084, 0.6102, 0.895], ["O", 0.5602, 0.0196, 0.0599], ["O", 0.6191, 0.4642, 0.9544], ["O", 0.2558, 0.5801, 0.7497], ["O", 0.5383, 0.2817, 0.3452], ["O", 0.5233, 0.2109, 0.715], ["Ge", 0.7943, 0.2746, 0.7125], ["Ge", 0.8815, 0.2793, 0.3992], ["Ge", 0.4614, 0.9343, 0.1363], ["Sm", 0.6072, 0.7058, 0.1861], ["O", 0.2216, 0.9157, 0.7594], ["O", 0.4155, 0.2179, 0.5202], ["Ge", 0.258, 0.474, 0.65], ["Sm", 0.5617, 0.8883, 0.895], ["O", 0.5723, 0.0283, 0.5797], ["Ge", 0.9183, 0.3068, 0.9194], ["O", 0.3891, 0.9664, 0.4432], ["Ge", 0.5776, 0.4388, 0.3369], ["O", 0.9763, 0.8105, 0.2704], ["O", 0.6534, 0.0258, 0.8291], ["O", 0.1066, 0.7314, 0.579], ["Ge", 0.1306, 0.51, 0.2818], ["Sm", 0.3055, 0.6835, 0.1356], ["O", 0.6534, 0.5598, 0.7332], ["Ge", 0.33, 0.8704, 0.3495], ["O", 0.0167, 0.0255, 0.2933], ["O", 0.7106, 0.3672, 0.639], ["O", 0.8643, 0.4211, 0.4212], ["O", 0.5982, 0.5856, 0.3187], ["O", 0.9299, 0.2872, 0.6601], ["O", 0.8985, 0.2765, 0.2564], ["O", 0.6804, 0.3799, 0.2421], ["Sm", 0.0649, 0.8888, 0.675], ["O", 0.264, 0.6906, 0.9537], ["O", 0.3647, 0.9852, 0.2311], ["O", 0.585, 0.094, 0.2863], ["Ge", 0.0669, 0.0768, 0.424], ["Ge", 0.5606, 0.6741, 0.7273], ["Ge", 0.7824, 0.6875, 0.0148], ["O", 0.287, 0.1481, 0.7197], ["O", 0.8989, 0.7648, 0.0528], ["O", 0.8209, 0.2008, 0.8445], ["Sm", 0.4054, 0.1307, 0.36], ["O", 0.7527, 0.7545, 0.3001], ["O", 0.1739, 0.6325, 0.3504], ["O", 0.9828, 0.194, 0.4569], ["O", 0.7276, 0.1586, 0.6486], ["Sm", 0.7837, 0.5152, 0.5587]]}, "structure_after_r2scan": {"lattice_angstrom": [[11.996, 0.229, 0.091], [0.229, 11.984, -0.118], [0.091, -0.118, 12.509]], "sites_fractional": [["O", 0.7515, 0.5972, 0.1077], ["O", 0.7976, 0.9016, 0.4141], ["O", 0.0275, 0.9581, 0.096], ["Ge", 0.7179, 0.7786, 0.4329], ["Ge", 0.3874, 0.2427, 0.6691], ["O", 0.851, 0.9943, 0.9652], ["O", 0.3473, 0.0105, 0.9268], ["Ge", 0.8456, 0.8572, 0.2844], ["Ge", 0.9495, 0.885, 0.9964], ["O", 0.0912, 0.002, 0.529], ["Ge", 0.198, 0.674, 0.4878], ["O", 0.0438, 0.8639, 0.8923], ["O", 0.2774, 0.552, 0.5351], ["Ge", 0.3323, 0.615, 0.8659], ["Ge", 0.6603, 0.0151, 0.1814], ["Ge", 0.3195, 0.0346, 0.7918], ["Sm", 0.4865, 0.8845, 0.5811], ["O", 0.0127, 0.5303, 0.2108], ["Ge", 0.6147, 0.0877, 0.7109], ["O", 0.4566, 0.6868, 0.8426], ["O", 0.3989, 0.7545, 0.277], ["O", 0.4787, 0.6798, 0.6155], ["Sm", 0.2122, 0.889, 0.9677], ["Ge", 0.3653, 0.3971, 0.2071], ["O", 0.182, 0.8898, 0.3417], ["O", 0.1413, 0.4001, 0.6565], ["O", 0.1112, 0.2059, 0.1568], ["Ge", 0.4838, 0.48, 0.0105], ["O", 0.5897, 0.4494, 0.4796], ["Sm", 0.4661, 0.624, 0.4457], ["O", 0.7991, 0.9505, 0.1858], ["O", 0.7515, 0.2159, 0.402], ["O", 0.6532, 0.7798, 0.009], ["O", 0.2489, 0.4908, 0.1837], ["O", 0.3151, 0.7596, 0.4672], ["Sm", 0.9386, 0.1409, 0.1286], ["Ge", 0.6676, 0.2192, 0.2819], ["O", 0.5833, 0.8867, 0.219], ["O", 0.3709, 0.3897, 0.6795], ["O", 0.1367, 0.3737, 0.3419], ["O", 0.4108, 0.8355, 0.0574], ["O", 0.9971, 0.1586, 0.9378], ["O", 0.7966, 0.3929, 0.8279], ["Ge", 0.7073, 0.508, 0.8511], ["O", 0.4534, 0.3691, 0.0967], ["O", 0.3727, 0.4861, 0.921], ["O", 0.1843, 0.8278, 0.1408], ["O", 0.8875, 0.3295, 0.0472], ["O", 0.4708, 0.5966, 0.0951], ["O", 0.4296, 0.4647, 0.313], ["Sm", 0.6102, 0.2583, 0.5375], ["Ge", 0.9041, 0.0737, 0.8579], ["O", 0.932, 0.0091, 0.7402], ["O", 0.7302, 0.1517, 0.1644], ["Sm", 0.8515, 0.4516, 0.1865], ["O", 0.6053, 0.8117, 0.743], ["O", 0.4427, 0.9773, 0.7368], ["O", 0.1965, 0.147, 0.3714], ["O", 0.9311, 0.5196, 0.6705], ["Ge", 0.0063, 0.4062, 0.7142], ["Ge", 0.172, 0.2477, 0.27], ["O", 0.7627, 0.6966, 0.533], ["Ge", 0.088, 0.8996, 0.23], ["O", 0.3204, 0.2656, 0.2458], ["O", 0.0216, 0.383, 0.8544], ["O", 0.5729, 0.7864, 0.4375], ["O", 0.7933, 0.6159, 0.8877], ["O", 0.5542, 0.0214, 0.0761], ["O", 0.6129, 0.4609, 0.9475], ["O", 0.2516, 0.5893, 0.7544], ["O", 0.5413, 0.2778, 0.3535], ["O", 0.525, 0.2173, 0.7166], ["Ge", 0.7972, 0.2795, 0.7185], ["Ge", 0.8859, 0.28, 0.3901], ["Ge", 0.46, 0.9317, 0.1479], ["Sm", 0.6001, 0.6995, 0.1864], ["O", 0.2117, 0.9435, 0.7698], ["O", 0.4107, 0.2146, 0.533], ["Ge", 0.2572, 0.4816, 0.6572], ["Sm", 0.5402, 0.9038, 0.9001], ["O", 0.5888, 0.0366, 0.5818], ["Ge", 0.9256, 0.2987, 0.917], ["O", 0.3857, 0.9605, 0.4449], ["Ge", 0.5796, 0.4318, 0.3388], ["O", 0.9811, 0.8079, 0.2635], ["O", 0.6437, 0.0346, 0.8325], ["O", 0.1003, 0.7334, 0.571], ["Ge", 0.1293, 0.5041, 0.2807], ["Sm", 0.2995, 0.6804, 0.1396], ["O", 0.6418, 0.5591, 0.7353], ["Ge", 0.3268, 0.8663, 0.353], ["O", 0.0195, 0.0289, 0.2924], ["O", 0.7192, 0.3674, 0.6339], ["O", 0.865, 0.4217, 0.4164], ["O", 0.6066, 0.5753, 0.3165], ["O", 0.938, 0.2831, 0.6756], ["O", 0.9074, 0.2762, 0.2532], ["O", 0.6814, 0.3679, 0.2457], ["Sm", 0.0672, 0.8987, 0.6688], ["O", 0.258, 0.6997, 0.9575], ["O", 0.3625, 0.9842, 0.2417], ["O", 0.5928, 0.0873, 0.295], ["Ge", 0.0716, 0.079, 0.4187], ["Ge", 0.5535, 0.6807, 0.7318], ["Ge", 0.7726, 0.6935, 0.0063], ["O", 0.2897, 0.1697, 0.7421], ["O", 0.8933, 0.7631, 0.0407], ["O", 0.824, 0.2038, 0.8489], ["Sm", 0.4047, 0.1308, 0.3689], ["O", 0.7615, 0.7368, 0.295], ["O", 0.1743, 0.6211, 0.3543], ["O", 0.9839, 0.1965, 0.4542], ["O", 0.7339, 0.1609, 0.6625], ["Sm", 0.7916, 0.5181, 0.5586]]}, "run_times": ["r²SCAN and HSE06 on the channel's crystal in our DFT code (4 atoms): 11 s on 16 vCPUs (Intel Xeon).", "melt, quench and vibrations of the glass with PET-MAD, 6 runs (114 atoms): 2,715 to 2,934 s each on 4 vCPUs (AMD EPYC).", "r²SCAN relaxation of the glass in our DFT code, 6 runs (114 atoms): 329 to 1,053 s each on 16 vCPUs (Intel Xeon).", "levels of the glass in our DFT code, once with HSE06 and twice with dielectric-dependent PBE0, 6 runs (114 atoms): 584 to 788 s each on 16 vCPUs (Intel Xeon).", "melt and quench of the insulator on the channel with PET-MAD, 10 runs (291 atoms): 1,338 to 1,993 s each on 16 vCPUs (AMD EPYC).", "r²SCAN relaxation of the stack in our DFT code, 10 runs (381 atoms): 588 to 1,429 s each on 16 vCPUs (Intel Xeon)."]}